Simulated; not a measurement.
{"formula": "Rb6HgS4", "space_group": "P6_3mc", "property": "band gap", "method": {"name": "HSE06, without phonons or spin–orbit coupling, but for the values that name the coupling", "program": "dft", "known_error": "In our tests on 150 semiconductors to which it gave 1 to 4 eV, HSE06 missed the measured gap by 0.3 eV on average, and was up to about 1 eV too narrow in ionic ones."}, "notes": ["The change that spin–orbit coupling makes to the gap is from HSE06 made self-consistent with it."], "structure": {"cell": {"a": 10.343, "c": 7.876}, "sites": [["Rb", "6c", 0.1488, 0.8512, 0], ["Rb", "6c", 0.4732, 0.5268, 0.3212], ["Hg", "2b", "1/3", "2/3", 0.6987], ["S", "2b", "1/3", "2/3", 0.0344], ["S", "6c", 0.1937, 0.8063, 0.5999]], "relaxed_in": "r²SCAN+rVV10", "starting_structure": "a calculated one from the Materials Project"}, "values": {"band_gap_eV": 2.55, "gap_type": "direct", "valence_top_at": "Γ", "conduction_bottom_at": "Γ", "least_direct_gap_eV": 2.55, "band_gap_with_spin_orbit_eV": 2.52, "least_direct_gap_with_spin_orbit_eV": 2.52}, "ground_state": {"method": "r²SCAN+rVV10", "program": "dft", "energy_above_hull_meV_per_atom": 0, "band_gap_eV": 1.89, "band_gap_with_spin_orbit_eV": 1.87, "magnetic_order": "none"}, "run_times": {"this_property": ["HSE06 single point with band energies (22 atoms, 3×3×3 k-mesh, bands at 4 k-points): 73 s on 32 vCPUs (AMD EPYC).", "HSE06 single point with band energies (22 atoms, 12 k-points, bands at 1 k-point): 54 s on 16 vCPUs (AMD EPYC).", "HSE06+SOC single point with band energies (22 atoms, 12 k-points, bands at 1 k-point): 14 min on 8 vCPUs (AMD EPYC).", "Together these used 2.8 vCPU-hours."]}}